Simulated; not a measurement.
{"formula": "KGaH4", "space_group": "Pnma", "property": "point defect", "of": {"defect": "Ba on K's site"}, "method": {"name": "r²SCAN supercell at one k-point, searched from several starting structures in PBEsol, corrected for its size, and set against HSE06's band edges", "program": "VASP 6.6.1, with our DFT code for the band edges and the permittivity, and pydefect 0.10.1 for the correction"}, "notes": ["Charges from +1 to −3 were calculated, in a supercell of 96 atoms whose images lie 11.5 Å apart. There, at one mean-value k-point, away from Γ, VASP relaxed 20 defect structures with PBEsol, and then, with r²SCAN, the best at each charge that the defect held. A relaxation stops, often at its first step in the second functional, once it is predicted to gain under 4 meV more in the first or 8 meV in the second, and that gain is counted. One that runs out of steps may have up to 50 meV left. The size correction (after Kumagai and Oba) uses a static permittivity of 6.0 to 8.2 by axis.", "The remaining notes are on the crystal's structure and ground state.", "The gap in r²SCAN is typically 20 to 30% too narrow, by our tests."], "caution": "Some of these results are doubtful; see the notes after them.", "values": {"host_band_gap_eV": 6.24, "stable_charges": [1, -1, -3], "transition_levels": [{"charges": "+1/-1", "above_valence_band_eV": 4.93, "below_conduction_band_eV": 1.31}, {"charges": "-1/-3", "above_valence_band_eV": 6.08, "below_conduction_band_eV": 0.16}], "formation_energy_with_fermi_level_at_valence_band_top_eV": {"+1": -3.49, "0": 1.68, "-1": 6.38, "-2": 12.76, "-3": 18.53}, "formation_energy_with_fermi_level_in_mid_gap_eV": -0.37, "growth_for_these_energies": {"chemical_potentials_from_elements_at_0_K_eV": {"Ba": -1.6, "K": -0.49}, "in_equilibrium_with": ["solid KGaH₂ (structure by analogy)", "solid BaH₂ from the Materials Project", "solid BaGa₂H₂ from the Materials Project"]}, "capture_of_a_carrier": {"charge_before": -1, "captures": "hole", "zero_phonon_line_eV": 4.7, "relaxation_energy_eV": 1.51, "mean_phonon_energy_meV": 65, "huang_rhys_factor": null, "classical_barrier_to_nonradiative_capture_eV": 1.69, "emission_peak_if_radiative_eV": 3.19, "emission_width_at_300_K_eV": 0.8}}, "structure": {"cell": {"a": 8.944, "b": 5.511, "c": 7.213}, "sites": [["K", "4c", 0.1793, 0.25, 0.1651], ["Ga", "4c", 0.0668, 0.25, 0.6905], ["H", "4c", 0.1998, 0.25, 0.546], ["H", "4c", 0.4078, 0.25, 0.904], ["H", "8d", 0.0835, 0.0175, 0.8198]], "relaxed_in": "r²SCAN", "starting_structure": "a measured one, of the deuterated compound, from the Crystallography Open Database"}, "ground_state": {"method": "r²SCAN", "program": "our DFT code", "energy_above_hull_meV_per_atom": 0, "magnetic_order": "none"}, "notes_on_the_results": {"notes": ["Aligned by the mean electrostatic potential, HSE06's valence-band top lies 0.43 eV below r²SCAN's, and its conduction-band bottom 0.26 eV above r²SCAN's, whose gap is 5.54 eV with the supercell's settings. Unless it is said below, a deep level stays put while those edges move, so its depth changes by that edge's shift.", "The level (+1/−1) takes more than one electron at once (negative U), and there the charge 0 lies 0.24 eV higher. The level (−1/−3) takes more than one electron at once (negative U), and there the charge −2 lies 0.31 eV higher.", "At a charge of +1, it has 12 H at 2.70 to 2.99 Å, where K had 12 H at 2.75 to 3.34 Å. At a charge of −1, it has 10 H at 2.49 to 3.22 Å, where K had 12 H at 2.75 to 3.34 Å (of which 2 H are now 3.22 Å away), and lies 0.4 Å off the site, and 2 H atoms have moved 1.0 to 1.3 Å off their sites. At a charge of −3, it has 8 H at 2.55 to 3.19 Å, where K had 12 H at 2.75 to 3.34 Å (of which 4 H are now 3.24 to 4.99 Å away), and lies 0.3 Å off the site, and 2 H atoms have moved 1.4 to 1.8 Å off their sites.", "By these energies the crystal can't form from H₂ at 1000 K and 1 bar (−0.71 eV for H), so the growth that needs the least of that gas is taken, whether or not it is the best.", "At a charge of −1 the defect can capture a hole from the valence-band top, which frees 4.70 eV. The atoms then move, by 6.3 amu^½ Å in mass-weighted distance, and give 1.51 eV to phonons, so the emission peaks at 3.19 eV. Of that relaxation, 0.36 eV is the correction for the cell's size, mostly for the ions' polarisation beyond it. The motion and its forces are only those within the cell. By the forces that set off that motion, the phonons' mean energy is 65 meV, and so the Huang–Rhys factor is 23. That makes the band 0.74 eV wide at half its height in the cold, and 0.80 eV at 300 K. The two states' parabolas cross 1.7 eV up, which is the classical barrier to capture without light. Any error in HSE06's gap passes into these energies. This capture is at the level (0/−1), 4.70 eV above the valence-band top and 1.54 eV below the conduction-band bottom. That isn't among the levels above, since the state at a charge of 0 misses being stable by 0.24 eV where it comes nearest. In that state, with one unpaired electron and 52% of the atoms' spin on one Ba and one Ga, it has 12 H at 2.53 to 3.03 Å, where K had 12 H at 2.75 to 3.34 Å. Stiff modes rule the phonons' mean energy, and far softer ones the atoms' motion, so that Huang–Rhys factor can't be trusted. The hole is taken from its band's edge, though by this method it first traps itself in this crystal, by 1.75 eV, which would lower the zero-phonon line by as much. In our tests in GaN, this method's emission peaks were 0.15 to 0.9 eV too low.", "That near the conduction-band bottom, and at so high a charge, (−1/−3) may not lie in the gap at all, given the error of the correction for the cell's size.", "With the Fermi level less than 3.49 eV above the valence-band top, or less than 0.06 eV below the conduction-band bottom, its energy is below zero, so it would form until it had pushed the Fermi level back.", "The size correction reaches 1.7 eV, so the energy at a charge of −3 is less sure. The level (−1/−3) lies inside r²SCAN's own conduction band, and would leave the gap if it moved with that edge to HSE06's. By this method, the last electron at a charge of −3 is bound hardly more deeply, if at all, than one that traps itself in the perfect crystal, which gains 0.67 eV with its self-interaction avoided. So it may belong or pass to the host, and that charge may not be stable. This Ba has its usual valence at a charge of +1, so at −1 and −3 the last electrons may be trapped on the host's atoms beside it. Only the nearest neighbours are listed, so longer bonds may be left out. HSE06 often makes so wide a gap too narrow, by a few tenths of an eV or, in the widest, by over 2 eV, so levels may lie further from one edge or both than is given, and one just inside the true gap may be missed. The edges' error also passes into the formation energies of charged states, and of those with a shallow or localised carrier.", "The remaining notes are on the crystal's structure and ground state.", "An estimate puts this formula's other structure higher. It rests on a stored DFT result in ABINIT's r²SCAN, shifted by a fit to the scale of our DFT code's r²SCAN. Only the shift depends on a structure that a learned potential relaxed."], "on_the_method": {"known_error": "Twenty donors' levels were 0.15 eV from measured ones on average, but the seven deeper than 0.1 eV were 0.4 off and the worst 1.4; formation energies were 0.5 eV off for Schottky and Frenkel pairs, nearly all in halides, and a like calculation of neutral oxygen vacancies was 0.8 eV off."}}, "run_times": {"this_property": ["Our DFT code, r²SCAN single point (24 atoms, 36 k-points): 10 s on 4 vCPUs (AMD EPYC).", "Our DFT code, HSE06 single point with band energies (24 atoms, 16 k-points, bands at 5 k-points): 77 s on 16 vCPUs (AMD EPYC).", "Our DFT code, r²SCAN single point with band energies (24 atoms, 64 k-points, bands at 4 k-points): 13 s on 4 vCPUs (AMD EPYC).", "Our DFT code, r²SCAN DFPT Γ-point phonons, permittivity and Born charges with their ground state (24 atoms, 36 k-points, further k-points of its own for the field's response): 31 s on 16 vCPUs (AMD EPYC).", "pydefect, finite-size charge corrections, 22 runs: 2 to 3 s each on 4 vCPUs, summing to 49 s.", "Its runs, timed or not, include those on the perfect crystal, and any on an element, but not those behind its hull of competing phases."]}}